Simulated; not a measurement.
{"formula": "CaCu2AlS4", "space_group": "I-42m", "property": "relaxed structure and formation energy", "method": {"name": "r²SCAN", "program": "dft", "known_error": "On compounds other than oxides and halides in our tests, it missed measured formation enthalpies by 0.06 eV per atom and volumes by 1.6% on average. Its competing phases and elements may have used any of our builds. Put on one zero, their energies agreed within 0.13 meV per atom in nine of ten, but about one magnetic run in fifty ended in another state."}, "notes": ["A learned potential took the relaxation's first steps, and DFT finished it. No distortion of lower symmetry was looked for, except any that an order of spins or orbitals brings, so the crystal may be unstable against one.", "The hull is built from a list of measured and predicted phases of these elements, in the same method. Most of those were relaxed by a learned potential and then loosely by DFT, which in a few left the potential's cell as it was.", "In our tests the cohesive energies of 22 transition metals missed by 0.4 eV per atom on average, and a compound carries its elements' errors in proportion.", "The states at the Fermi level are averaged over about 0.1 eV.", "The formation energy is relative to fcc Ca, fcc Cu, fcc Al and orthorhombic S₈.", "Our list of phases has no other structure of this formula, so none was compared."], "caution": "Some of these results are doubtful; see the notes after them.", "structure": {"cell": {"a": 6.311, "c": 7.541}, "sites": [["Ca", "2a", 0, 0, 0], ["Cu", "4d", 0, 0.5, 0.25], ["Al", "2b", 0, 0, 0.5], ["S", "8i", 0.2066, 0.2066, 0.3305]], "relaxed_in": "r²SCAN", "before_relaxation": {"source": "a calculated one from the Alexandria database", "space_group": "I-42m", "cell": {"a": 6.341, "c": 7.595}, "sites": [["Ca", "2a", 0, 0, 0], ["Cu", "4d", 0, 0.5, 0.25], ["Al", "2b", 0, 0, 0.5], ["S", "8i", 0.2065, 0.2065, 0.3299]]}}, "values": {"formation_energy_eV_per_atom": -1.088, "energy_above_hull_meV_per_atom": 89, "cohesive_energy_eV_per_atom": 4.25, "band_gap_eV": 0.0, "states_at_fermi_level_per_eV_per_atom": 0.33, "unenhanced_sommerfeld_coefficient_mJ_per_K2_per_mol_of_atoms": 0.77, "density_g_per_cm3": 3.56, "volume_Å3_per_atom": 18.77, "magnetic_order": "antiferromagnetic", "kind_of_order_is_decided_in_this_method": false, "net_moment_μB_per_formula_unit": 0.0, "dimensions_of_bonding": 3, "is_polar": false, "nearest_neighbours_Å": {"Al–S": 2.24, "Cu–S": 2.34, "Ca–S": 2.91}, "neighbours": {"Ca": "8 S (4 at 2.91 and 4 at 3.10 Å) [CaS₈ triangular dodecahedron]", "Cu": "4 S at 2.34 Å [CuS₄, with angles of 94 and 150°]", "Al": "4 S at 2.24 Å [AlS₄ tetrahedron]", "S": "1 Al at 2.24 Å, 2 Cu at 2.34 Å and 2 Ca at 2.91 and 3.10 Å"}, "shortest_distances_of_other_pairs_Å": {"Ca–Cu": 3.68, "Cu–Al": 3.68, "Ca–Al": 3.77, "Cu–Cu": 3.77}, "lowest_mixture_of_other_formulas": [{"formula": "Cu3AlS4", "space_group": "Amm2", "share_of_atoms": 0.5, "formation_energy_eV_per_atom": -0.639, "structure_is_from": "our own calculations"}, {"formula": "CaS", "space_group": "Fm-3m", "share_of_atoms": 0.25, "formation_energy_eV_per_atom": -2.461, "structure_is_from": "the Materials Project"}, {"formula": "CuAlS2", "space_group": "I-42d", "share_of_atoms": 0.25, "formation_energy_eV_per_atom": -0.971, "structure_is_from": "the Materials Project"}], "energy_above_that_mixture_meV_per_atom": 89}, "notes_on_the_results": {"notes": ["Through its 8 S, Ca shares edges with 8 Cu and 2 Al, and corners with 8 Ca and 4 Al. Through its 4 S, Cu shares edges with 4 Ca, and corners with 4 Cu (Cu–S–Cu 144°) and 4 Al. Through its 4 S, Al shares edges with 2 Ca, and corners with 4 Ca and 8 Cu.", "The magnetic order is undecided, since the lowest states are too close to rank with confidence. Only some starts reach its moments, and DFT often gives such a metal moments that the real one lacks, so this one's may not be real."]}, "run_times": {"relaxation_and_ground_state": ["The learned potential PET-MAD, first guess at the structure, which DFT may not use (8 atoms): 11 s on 4 vCPUs (AMD EPYC).", "r²SCAN single point, 9 runs: from 7 s (8 atoms, 6×6×6 k-mesh, light settings) to 22 s (16 atoms, 108 k-points, spin-polarised, light settings) on 4 vCPUs (AMD EPYC), summing to 2.2 min.", "r²SCAN single point, 5 runs (16 atoms, spin-polarised): from 13 s to 18 s (both of those: 108 k-points, light settings) on 16 vCPUs (AMD EPYC), summing to 74 s.", "r²SCAN relaxation, 2 runs (8 atoms, 7×7×7 k-mesh, spin-polarised, 7 steps): 15 to 16 s each on 16 vCPUs (AMD EPYC).", "r²SCAN single point with band energies (16 atoms, 288 k-points, bands at 98 k-points, spin-polarised): 37 s on 16 vCPUs (AMD EPYC).", "Together these used 47 vCPU-minutes."]}}